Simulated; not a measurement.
{"fragment": "CH2CHCH2", "formula": "C3H5", "covered_by": "Cl*, 10 in the cell, or 6.3 a nm²", "face": "MnP-type RhSi(011)", "about": "Part of a network of reactions for the thermal atomic layer deposition of RhSi on itself. The slab was cut from the crystal at rev-vdW-DF2's lattice (a = 5.570, b = 3.107, c = 6.393 Å), and is 7.0 Å thick, with its lowest 50% of atoms held and Si outermost. In rev-vdW-DF2 it had the lowest surface energy of 38 endings of 9 low-index faces that aren't polar, each in its smallest cell, at chemical potentials midway between those of the film's equilibria with its two neighbouring solids. In rev-vdW-DF2's tests of this slab with Cl, CO and an adatom, a finer k-mesh than the energies' moved an energy of adsorption by up to 0.02 eV (1.2%), and more held layers by 0.05 eV (3.8%), where the percentages are of those energies' mean size. The film is taken to be this form of the crystal, though it may grow in another, or be amorphous.", "method": "Plane-wave PAW DFT in our DFT code. rev-vdW-DF2 made the structures and vibrations, from starts that learned potentials proposed, and r²SCAN+rVV10, optB88-vdW and RPBE are single points on those structures. optB88-vdW is close kin to rev-vdW-DF2, so their agreement shows little. RPBE has no dispersion, so it binds large fragments too weakly, to the slab and to each other. A star marks what is adsorbed. Energies are electronic, with no zero-point energy unless they say so. PET-MAD ran with D3 dispersion. The slab is Rh48Si48, with its lowest 48 atoms held, in a cell of 1.58 nm² by 22.5 Å, with a dipole correction. Its k-mesh is 2×2 shifted for structures and 2×2 shifted for energies, which are extrapolated from a Gaussian smearing of 0.2 eV. Each energy had a search for lower electronic states. rev-vdW-DF2's also tested for a magnet, and the other methods have spin only where it found one. In a bond or a structure the slab's atoms are marked (s) and the layer's (l), and z is from the slab's highest atom under the layer alone. Atoms count as bonded within 1.22 times the sum of their covalent radii plus 0.1 Å, and hollows of different stacking aren't told apart. Wavenumbers are with the slab held still, so by the reduced mass the stretch of a bond to one of its atoms is too low, by up to about half where that atom is much the lighter. The layer is held still too, so the stretch of a heavy atom's bond to one of its light atoms can be several times too low. The layer's copies are spectators, and whatever the equation names is added to them. Every structure has that same count, which stay whole on the slab but are arranged anew, and its energy is taken against the layer alone, as its own search arranged it, which needn't be the lowest way. What is added can squeeze the spectators into the rest of a small cell, which can cost more than on a wide face at this coverage. Only a metal atom that is added, bare or in a complex, may bond to spectators, and not if one of its ligands is their like. Any other bond to one counts as another species, and so as another step. Whether such a layer would form, or last at a process's temperature, isn't tested here.", "the_layer_alone_in_rev-vdW-DF2": {"copies_by_their_bonds": {"Cl to 1 Si": 8, "Cl to 2 Rh": 2}}, "known_errors": ["Against 9 binding energies of H, O and small molecules on Ru, Rh and Ir, derived from measurements, the mean absolute error was 0.33 eV (29% of the mean size) in rev-vdW-DF2, 0.49 (43%) in r²SCAN+rVV10, 0.33 (29%) in optB88-vdW and 0.29 (25%) in RPBE. In rev-vdW-DF2, all of them were too strong. RPBE's error is mostly that of NH₃ and two alkanes, which it binds too weakly or not at all. In rev-vdW-DF2, 7 differences between them of over 0.2 eV (0.61 on average) were 25% off, and 100% had the right sign. So rev-vdW-DF2 missed our pass mark (0.2 eV and 25%, with differences under 50% off and 85% right in sign). Trends between faces are barely tested. No measured case had a halogen, a precursor or a large ligand, or was on Mo or a compound.", "That check is of clean faces. Among spectators only two values were checked, water's binding among O on Ru and CO's barrier to burning among O on Rh (with 0.44 of a layer, against the measured 0.5), and the mean absolute error was 0.18 eV (20% of the mean size) in rev-vdW-DF2, 0.33 (37%) in r²SCAN+rVV10, 0.18 (21%) in optB88-vdW and 0.27 (30%) in RPBE. These are too few for a pass.", "A lower arrangement may exist. A fragment that is no step's reactant has seldom had such a start.", "Of 161 random states and tops on covered faces, a search twice as long from another seed found one lower by over 0.1 eV for 29 (18%), by 1.12 eV at most, and only a higher one for 25. It found one for 1 of the 2 that had none.", "In 14 random cases with no spin in the narrower cells, VASP's r²SCAN+rVV10 gave the saddles' heights over their two ends within 0.008 eV of this program's on average (1.0% of their mean size), and 0.04 eV at worst."], "search": "The learned potential PET-MAD relaxed 64 starts, and then 32 changes to the lowest. Some were set aside, as it bonded to a spectator (3 starts). Another learned potential relaxed the lowest again. DFT relaxed 5 of the proposed structures.", "reaction": "3 CH4(g) → CH2CHCH2* + 3.5 H2(g)", "its_energy_eV": {"covered": {"rev-vdW-DF2": 2.8, "r²SCAN+rVV10": 3.09, "optB88-vdW": 2.75, "RPBE": 4.41, "range": "1.66 eV, 51% of their mean size (0.34 eV without RPBE)", "signs": "agree"}, "clean": {"rev-vdW-DF2": 2.16, "r²SCAN+rVV10": 2.38, "optB88-vdW": 2.11, "RPBE": 3.05}}, "rise_from_the_clean_face_eV": {"rev-vdW-DF2": 0.64, "r²SCAN+rVV10": 0.71, "optB88-vdW": 0.64, "RPBE": 1.36, "range": "0.72 eV, 86% of their mean size (0.07 eV without RPBE)", "signs": "agree"}, "in_rev-vdW-DF2": {"bonded": "C to 1 Rh; C to 1 Si", "bonded_on_the_clean_face": "C to 1 Si (×2)", "bonds_to_the_slab_Å": {"C1–Rh(s)": [2.44], "C6–Si(s)": [1.94]}, "own_bonds_Å": {"C1–H2": 1.09, "C1–H3": 1.09, "C1–C4": 1.37, "C4–H5": 1.1, "C4–C6": 1.47, "C6–H7": 1.1, "C6–H8": 1.1}, "bader_charge_e": -0.42, "bader_charges_e": {"C1": -0.12, "H2": 0.08, "H3": 0.06, "C4": -0.03, "H5": 0.06, "C6": -0.59, "H7": 0.06, "H8": 0.06}, "work_function_eV": {"the_layer_alone": 6.02, "with_it": 5.7}, "to_the_nearest_spectators_Å": ["H2–Cl(l) 2.58", "H2–Cl(l) 2.63", "H3–Cl(l) 2.81"], "structure_Å": "C1 0.00 0.00 1.71; H2 -0.85 0.60 2.03; H3 0.99 0.46 1.82; C4 -0.12 -1.37 1.73; H5 -1.13 -1.80 1.79; C6 1.01 -2.31 1.80; H7 0.74 -3.24 2.31; H8 1.89 -1.85 2.29; Rh(s) -0.58 0.33 -0.64; Si(s) 1.67 -2.80 0.05; Cl(l) -0.87 3.18 1.99; Cl(l) -3.47 0.34 1.96; Cl(l) 2.39 2.79 1.12"}, "run_times": ["a search for a fragment's layers with the learned potential PET-MAD (116 atoms): 2,883 s on 16 vCPUs (AMD EPYC).", "anneals by molecular dynamics, and relaxations with a learned potential, and not DFT (106 atoms): 41 s on one shared H100.", "relaxations with a learned potential, and not DFT, 2 runs (106 to 114 atoms): 1 to 2 s each on one shared H100.", "rev-vdW-DF2 relaxation of a slab in our DFT code, 10 runs (106 to 114 atoms): 92 to 228 s each on 16 vCPUs (AMD EPYC, Intel Xeon).", "rev-vdW-DF2 single point on a slab in our DFT code, with a search for lower electronic states, 4 runs (106 to 114 atoms): 38 to 336 s each on 16 vCPUs (AMD EPYC, Intel Xeon).", "a search for a fragment's poses with the learned potential PET-MAD (104 atoms): 1,362 s on 16 vCPUs (Intel Xeon).", "a search for a fragment's poses among spectators with the learned potential PET-MAD (114 atoms): 315 s on 16 vCPUs (AMD EPYC).", "r²SCAN+rVV10 single point on a slab in our DFT code, with a search for lower electronic states, 2 runs (106 to 114 atoms): 125 to 318 s each on 16 vCPUs (AMD EPYC).", "optB88-vdW single point on a slab in our DFT code, with a search for lower electronic states, 2 runs (106 to 114 atoms): 56 to 61 s each on 16 vCPUs (AMD EPYC, Intel Xeon).", "RPBE single point on a slab in our DFT code, with a search for lower electronic states, 2 runs (106 to 114 atoms): 31 to 34 s each on 16 vCPUs (AMD EPYC).", "rev-vdW-DF2 force constants of an adsorbate by finite differences in our DFT code, 2 runs (114 atoms): 793 to 968 s each on 16 vCPUs (Intel Xeon)."]}